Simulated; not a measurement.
{"formula": "Cu3PS4", "space_group": "Pmn2_1", "property": "point defect", "of": {"defect": "Er on Cu's site", "site": ["Cu", "2a", 0, 0.1514, 0]}, "method": {"name": "HSE06 supercell at one k-point, with the atoms held where r²SCAN left them after a search in PBEsol, and corrected for its size, with the 4f electrons of Er held in the core, as many as Er³⁺ has", "program": "VASP 6.6.1, with our DFT code for the band gap and the permittivities, and pydefect 0.10.1 for the correction", "known_error": "This sort of defect wasn't checked systematically, but donors' levels deeper than 0.1 eV were 0.3 eV from measured ones on average, and anion vacancies' 0.5 eV; any level at which the 4f shell of Er gains or loses an electron is missing, and so is any charge that needs one."}, "notes": ["The 4f electrons of Er are held in the core, so any band edge, level or trapping that they would bring is left out.", "Only the nearest neighbours are listed, so longer bonds may be left out.", "The remaining notes are on the crystal's structure and ground state.", "r²SCAN puts Cu's and Ag's filled d levels too high, so such a compound's gap is typically 0.6 to 1.1 eV too narrow, and can close."], "caution": "Some of these results are doubtful; see the notes after them.", "structure": {"cell": {"a": 7.22, "b": 6.291, "c": 6.038}, "sites": [["Cu", "2a", 0, 0.1514, 0], ["Cu", "4b", 0.2471, 0.3248, 0.4924], ["P", "2a", 0, 0.8256, 0.5027], ["S", "2a", 0, 0.1355, 0.6231], ["S", "2a", 0, 0.8213, 0.158], ["S", "4b", 0.2372, 0.668, 0.6183]], "relaxed_in": "r²SCAN", "starting_structure": "a measured one from the Crystallography Open Database"}, "values": {"host_band_gap_eV": 2.24, "stable_charges": [2, 1, 0, -2], "transition_levels": [{"charges": "+2/+1", "above_valence_band_eV": 1.25, "below_conduction_band_eV": 0.99}, {"charges": "+1/0", "above_valence_band_eV": 1.36, "below_conduction_band_eV": 0.88}, {"charges": "0/-2", "above_valence_band_eV": 1.68, "below_conduction_band_eV": 0.56}]}, "ground_state": {"method": "r²SCAN", "program": "our DFT code", "energy_above_hull_meV_per_atom": 0, "magnetic_order": "none"}, "notes_on_the_results": {"notes": ["Charges from +2 to −2 were calculated, in a supercell of 64 atoms whose images lie 11.3 Å apart. There, at one mean-value k-point, away from Γ, VASP relaxed 20 defect structures with PBEsol, and then, with r²SCAN, the best at each charge that the defect held. A relaxation stops, often at its first step in the second functional, once it is predicted to gain under 4 meV more in the first or 8 meV in the second, and that gain is counted. One that runs out of steps may have up to 50 meV left. The size correction (after Kumagai and Oba) uses a static permittivity of 9.6 to 10.2 by axis. Of two sites it is on the one that is lowest at a charge of +2, by 0.31 eV in PBEsol. Its other charges were started only there, and on another site its levels may differ.", "VASP then ran HSE06 on five of the defect's structures and on the perfect cell, with the atoms held. Those are the states that were stable in r²SCAN or might become so, and the hybrid hasn't tested any other charge. The valence-band top is the perfect cell's highest level, moved by r²SCAN's step from its k-point to the true top, and the gap of 2.2 eV is HSE06's by our DFT code.", "As the Fermi level rises through the gap, the defect's charge goes from +2 to +1, then 0, then −2. (+2/+1) lies 1.25 eV above the valence-band top and 0.99 eV below the conduction-band bottom. (+1/0) lies 1.36 eV above the valence-band top and 0.88 eV below the conduction-band bottom. (0/−2) lies 1.68 eV above the valence-band top and 0.56 eV below the conduction-band bottom. It takes more than one electron at once (negative U), and there the charge −1 lies 0.35 eV higher.", "Counting from the valence-band top, the study from r²SCAN's energies, in the same gap, has (+2/+1) at 1.20 eV; (+1/0) at 1.31 eV; (0/−2) at 1.76 eV.", "At a charge of +2, it has 5 S at 2.55 to 2.99 Å, where Cu had 4 S at 2.28 to 2.32 Å, and lies 0.6 Å off the site. At a charge of +1, with one unpaired electron and 65% of the atoms' spin on one Er, one P and two S, it has 5 S at 2.53 to 2.85 Å, where Cu had 4 S at 2.28 to 2.32 Å, and lies 0.6 Å off the site. At a charge of 0, it has 5 S at 2.50 to 2.94 Å, where Cu had 4 S at 2.28 to 2.32 Å, and lies 0.8 Å off the site. At a charge of −2, it has 4 S at 2.48 to 2.75 Å and 1 P at 2.82 Å, where Cu had 4 S at 2.28 to 2.32 Å, and lies 0.8 Å off the site, and one S atom has moved 1.2 Å away from the defect's site.", "The charge +1 is stable by only 0.06 eV, which is within this method's error, so it may not be stable at all."]}, "run_times": {"this_property": ["Our DFT code, r²SCAN single point (16 atoms, 36 k-points): 8 s on 4 vCPUs (AMD EPYC).", "Our DFT code, HSE06 single point with band energies (16 atoms, 54 k-points, bands at 3 k-points): 85 s on 16 vCPUs (AMD EPYC).", "Our DFT code, r²SCAN single point with band energies (16 atoms, 64 k-points, bands at 4 k-points): 13 s on 4 vCPUs (AMD EPYC).", "Our DFT code, r²SCAN DFPT Γ-point phonons, permittivity and Born charges with their ground state (16 atoms, 96 k-points, further k-points of its own for the field's response): 80 s on 16 vCPUs (AMD EPYC).", "pydefect, finite-size charge corrections, 29 runs: 2 to 3 s each on 4 vCPUs, summing to 70 s.", "Its runs, timed or not, include those on the perfect crystal, and the semilocal search for the defect's structures."]}}